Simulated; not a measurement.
{"formula": "BaAlPaO5", "space_group": "C2/c", "property": "band gap", "method": {"name": "HSE06, without phonons or spin–orbit coupling, but for the values that name the coupling", "program": "dft", "known_error": "In our three tests on gaps that end in an empty f level, HSE06 without spin–orbit coupling lay 0 to 1.1 eV above the measured optical gap."}, "notes": ["The change that spin–orbit coupling makes to the gap is from HSE06 made self-consistent with it.", "Coordinates of k are in the reciprocal axes of the conventional cell.", "The remaining notes are on the crystal's structure and ground state.", "Few compounds of Pa have been made, so a missing competing phase is likelier than usual."], "values": {"band_gap_eV": 5.31, "gap_type": "indirect", "valence_top_at": "Γ", "conduction_bottom_at": "zone-boundary point k = (0.5, 0.5, 0)", "least_direct_gap_eV": 5.34, "least_direct_gap_at": "zone-boundary point k = (0.5, 0.5, 0)", "band_gap_with_spin_orbit_eV": 5.05, "gap_type_with_spin_orbit": "indirect, but nearly direct", "least_direct_gap_with_spin_orbit_eV": 5.07}, "structure": {"cell": {"a": 7.257, "b": 9.788, "c": 7.955, "beta": 113.18}, "sites": [["Ba", "4e", 0, 0.3387, 0.25], ["Al", "4e", 0, 0.6868, 0.25], ["Pa", "4a", 0, 0, 0], ["O", "4e", 0, 0.0758, 0.25], ["O", "8f", 0.092, 0.2062, 0.6174], ["O", "8f", 0.1879, 0.427, 0.8966]], "relaxed_in": "r²SCAN", "starting_structure": "a calculated one from the Alexandria database"}, "ground_state": {"method": "r²SCAN", "program": "dft", "energy_above_hull_meV_per_atom": 63, "band_gap_eV": 3.72, "band_gap_with_spin_orbit_eV": 3.46, "magnetic_order": "none"}, "run_times": {"this_property": ["HSE06 single point with band energies, 2 runs (16 atoms): 19 s (18 k-points, bands at 1 k-point) and 58 s (3×3×3 k-mesh, bands at 5 k-points) on 16 vCPUs.", "HSE06+SOC single point with band energies (16 atoms, 18 k-points, bands at 1 k-point): 3.2 min on 16 vCPUs (Intel Xeon).", "Together these used 72 vCPU-minutes."]}}